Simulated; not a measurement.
{"formula": "Zr6Bi2Sb", "space_group": "P-62m", "property": "Bader charges", "method": {"name": "r²SCAN, with Bader's analysis of the density", "program": "our DFT code", "known_error": "In our tests on over 100 crystals, our DFT code's and VASP's mean charges of an element differed by 0.01 e in the median, and by about 0.3 e at most, in perchlorates, where our DFT code's match a calculation with all the electrons."}, "notes": ["A Bader charge is not an oxidation state: in a salt it's usually smaller, and in an alloy it also counts how the atoms share the space.", "Our own script averages the atoms' charges, and gives any maximum of the density on a bond between two like atoms of a non-metal or metalloid to those atoms.", "Electrons between the atoms, as in an electride, count as an atom's unless the density has a maximum there.", "The values leave out spin–orbit coupling."], "values": {"mean_charges_e": {"Zr": 0.9, "Bi": -1.69, "Sb": -2.04}, "mean_basin_volumes_Å3": {"Zr": 19.3, "Bi": 33.5, "Sb": 29.5}}, "structure": {"cell": {"a": 7.818, "c": 4.013}, "sites": [["Zr", "3f", 0.2535, 0, 0], ["Zr", "3g", 0.6082, 0, 0.5], ["Bi", "2c", "1/3", "2/3", 0], ["Sb", "1b", 0, 0, 0.5]], "relaxed_in": "r²SCAN", "starting_structure": "a calculated one from the Alexandria database"}, "ground_state": {"method": "r²SCAN", "program": "our DFT code", "energy_above_hull_meV_per_atom": 33, "magnetic_order": "none"}, "run_times": {"this_property": ["Our DFT code, r²SCAN single point with Bader charges (9 atoms, 588 k-points): 37 s on 4 vCPUs (AMD EPYC)."]}}